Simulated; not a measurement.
{"formula": "Li5Tl2", "space_group": "R-3m", "property": "relaxed structure and formation energy", "method": {"name": "r²SCAN", "program": "our DFT code", "known_error": "On alloys and other crystals with few anions or none in our tests, it missed measured formation enthalpies by 0.05 eV per atom and volumes by 1.5% on average. Its competing phases and elements may have used one too. Put on one zero, their energies agreed within 0.13 meV per atom in nine of ten, but about one magnetic run in fifty ended in another state."}, "notes": ["A learned potential took the relaxation's first steps, and DFT finished it. No distortion of lower symmetry was looked for, except any that an order of spins or orbitals brings, so the crystal may be unstable against one.", "The values with spin–orbit coupling rest on a further run, with no atom moved. All the others leave it out. In our tests on six compounds, our DFT code and VASP differed by 0.01 eV per atom on average in the coupling's effect on the formation energy.", "The hull is built from a list of measured and predicted phases of these elements, in the same method. Most of those were relaxed by a learned potential and then loosely by DFT, which in a few left the potential's cell as it was.", "Without spin–orbit coupling, which lowers free atoms of Tl, Pb, Bi and Po, the cohesive energy is too high.", "The states at the Fermi level are averaged over about 0.1 eV.", "A label such as Li1 counts that element's sites, in the structure's order.", "The formation energy is relative to bcc Li and hcp Tl.", "Our list of phases has no other structure of this formula, so none was compared."], "values": {"formation_energy_eV_per_atom": -0.269, "energy_above_hull_meV_per_atom": 0, "cohesive_energy_eV_per_atom": 1.99, "band_gap_eV": 0.0, "states_at_fermi_level_per_eV_per_atom": 0.33, "unenhanced_sommerfeld_coefficient_mJ_per_K2_per_mol_of_atoms": 0.77, "density_g_per_cm3": 5.68, "volume_Å3_per_atom": 18.53, "magnetic_order": "none", "formation_energy_with_spin_orbit_eV_per_atom": -0.304, "band_gap_with_spin_orbit_eV": 0.0, "states_at_fermi_level_with_spin_orbit_per_eV_per_atom": 0.33, "dimensions_of_bonding": 3, "is_polar": false, "nearest_neighbours_Å": {"Li–Tl": 2.81, "Li–Li": 2.84}, "neighbours": {"Li1": "8 Li (6 at 2.87 and 2 at 2.97 Å) and 6 Tl at 3.30 Å", "Li2": "8 Li (5 at 2.84 to 2.97 and 3 at 3.39 Å) and 6 Tl (3 at 2.92 and 3 at 3.33 Å)", "Li3": "4 Tl (1 at 2.81 and 3 at 2.87 Å) and 10 Li (4 at 2.87 to 2.88 and 6 at 3.29 to 3.39 Å)", "Tl": "13 Li (7 at 2.81 to 2.92 and 6 at 3.30 to 3.33 Å) and 1 Tl at 3.02 Å"}, "lowest_mixture_of_other_formulas": [{"formula": "Li8Tl3", "space_group": "R-3m", "share_of_atoms": 0.786, "formation_energy_eV_per_atom": -0.264, "structure_is_from": "OQMD"}, {"formula": "Li2Tl", "space_group": "Cmcm", "share_of_atoms": 0.214, "formation_energy_eV_per_atom": -0.276, "structure_is_from": "the Materials Project"}], "energy_above_that_mixture_meV_per_atom": -2}, "measured": ["Measured at an unlisted temperature: a = 4.716 Å and c = 20.399 Å (Zeitschrift für Naturforschung B 34, 653, 1979; COD 7221248). The relaxed volume is 1.0% smaller. In the measured cell, the relaxed fractional coordinates put every atom within 0.09 Å of its measured place.", "Measured: volume 18.71 Å³/atom (diffraction)."], "structure": {"cell": {"a": 4.698, "c": 20.353}, "sites": [["Li", "3a", 0, 0, 0], ["Li", "6c", 0, 0, 0.146], ["Li", "6c", 0, 0, 0.2875], ["Tl", "6c", 0, 0, 0.4258]], "relaxed_in": "r²SCAN", "before_relaxation": {"source": "a measured one from the Crystallography Open Database", "space_group": "R-3m", "cell": {"a": 4.716, "c": 20.399}, "sites": [["Li", "3a", 0, 0, 0], ["Li", "6c", 0, 0, 0.142], ["Li", "6c", 0, 0, 0.29], ["Tl", "6c", 0, 0, 0.4263]]}}, "notes_on_the_results": {"notes": ["The relaxed crystal is itself among the listed phases, one from the Materials Project, and the Materials Project or the COD lists a sample in its space group.", "No moments survive from a start with parallel spins."]}, "run_times": {"relaxation_and_ground_state": ["Our DFT code, r²SCAN single point, 4 runs (7 atoms): from 5 s (256 k-points, light settings) to 9 s (864 k-points) on 4 vCPUs (AMD EPYC), summing to 28 s.", "Our DFT code, r²SCAN relaxation (7 atoms, 320 k-points, 4 steps): 10 s on 4 vCPUs (AMD EPYC).", "Our DFT code, r²SCAN relaxation (7 atoms, 864 k-points, 5 steps): 6 s on 16 vCPUs (AMD EPYC).", "Our DFT code, r²SCAN single point with band energies (7 atoms, 392 k-points, bands at 168 k-points): 14 s on 4 vCPUs (AMD EPYC).", "Our DFT code, r²SCAN single point with density of states (7 atoms, 196 k-points, 1,568-point k-mesh for the density of states): 9 s on 4 vCPUs (AMD EPYC).", "Our DFT code, r²SCAN+SOC single point with density of states (7 atoms, 196 k-points, 1,568-point k-mesh for the density of states): 9 s on 16 vCPUs (AMD EPYC).", "Together these used 8.1 vCPU-minutes."]}}